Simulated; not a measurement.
{"formula": "Cs2Fe2O(PO4)2", "space_group": "P-1", "property": "electric field gradients and quadrupole couplings", "method": {"name": "r²SCAN+U (U = 2.5 eV on Fe)", "program": "dft", "known_error": "In our tests on 74 crystals, none a known magnet or with a U, 83 quadrupole couplings lay typically 10% from the measured ones, but small ones can be far off, and in four salts with nearly degenerate d orbitals Fe's Mössbauer splittings were mostly 1.6 to 3 times too large."}, "notes": ["The gradients are for atoms at rest. Vzz is the tensor's principal value of largest size. A coupling is the size of eQVzz/h, for the isotope's tabulated quadrupole moment Q (Stone, IAEA, INDC(NDS)-0833, 2021). A site's number counts its element's sites in the structure's order.", "The gradients are those of the magnetic state, whose order, uneven filling of the orbitals or slight distortion can give a site a gradient or an asymmetry that the structure's symmetry forbids. Where it makes a site's atoms differ, the largest is given. An NQR line leaves out the hyperfine field of that order, which would split it.", "The remaining notes are on the crystal's structure and ground state.", "In our tests on oxides, the gap in r²SCAN with a U missed measured ones by 0.5 eV on average, and was about as often too wide as too narrow.", "r²SCAN+U can choose the wrong magnetic order, or give one to a crystal that really has none."], "values": {"sites": {"Cs": {"Vzz_1e21_V_per_m2": 6.48, "asymmetry": 0.49, "isotope": "133Cs", "quadrupole_coupling_size_MHz": 0.537, "highest_NQR_line_MHz": 0.112}, "Fe": {"Vzz_1e21_V_per_m2": -5.18, "asymmetry": 0.21}, "P": {"Vzz_1e21_V_per_m2": -4.15, "asymmetry": 0.09}, "O1": {"Vzz_1e21_V_per_m2": 4.36, "asymmetry": 0.12, "Vzz_axis": "towards a neighbouring Fe", "isotope": "17O", "quadrupole_coupling_size_MHz": 2.7, "highest_NQR_line_MHz": 0.808}, "O2": {"Vzz_1e21_V_per_m2": 8.93, "asymmetry": 0.36, "Vzz_axis": "at 12° to its shortest bond (to P)", "isotope": "17O", "quadrupole_coupling_size_MHz": 5.53, "highest_NQR_line_MHz": 1.62}, "O3": {"Vzz_1e21_V_per_m2": 9.18, "asymmetry": 0.23, "Vzz_axis": "at 13° to its shortest bond (to P)", "isotope": "17O", "quadrupole_coupling_size_MHz": 5.68, "highest_NQR_line_MHz": 1.69}, "O4": {"Vzz_1e21_V_per_m2": 7.57, "asymmetry": 0.02, "Vzz_axis": "towards a neighbouring P", "isotope": "17O", "quadrupole_coupling_size_MHz": 4.69, "highest_NQR_line_MHz": 1.41}, "O5": {"Vzz_1e21_V_per_m2": 8.91, "asymmetry": 0.38, "Vzz_axis": "towards a neighbouring P", "isotope": "17O", "quadrupole_coupling_size_MHz": 5.52, "highest_NQR_line_MHz": 1.61}}}, "structure": {"cell": {"a": 5.036, "b": 7.26, "c": 8.08, "alpha": 95.79, "beta": 107.14, "gamma": 108.82}, "sites": [["Cs", "2i", 0.2125, 0.7966, 0.6504], ["Fe", "2i", 0.1693, 0.2461, 0.9696], ["P", "2i", 0.3807, 0.6528, 0.2354], ["O", "1a", 0, 0, 0], ["O", "2i", 0.074, 0.6746, 0.2121], ["O", "2i", 0.3146, 0.4249, 0.1931], ["O", "2i", 0.4006, 0.2456, 0.5821], ["O", "2i", 0.4864, 0.7438, 0.0879]], "relaxed_in": "r²SCAN+U (U = 2.5 eV on Fe)", "starting_structure": "a calculated one from the Open Quantum Materials Database"}, "ground_state": {"method": "r²SCAN+U", "program": "dft", "energy_above_hull_meV_per_atom": 15, "magnetic_order": "antiferromagnetic"}, "notes_on_the_results": {"notes": ["By Löwdin's projections, O2's p orbital along the axis of Vzz holds 1.57 electrons, and the two across it 1.78 each on average; O3's p orbital along the axis of Vzz holds 1.56 electrons, and the two across it 1.78 each on average; O5's p orbital along the axis of Vzz holds 1.57 electrons, and the two across it 1.79 each on average. These counts move charge from anions to cations, so they compare only between sites with like neighbours, and to about 0.03 electron. In our tests such counts followed large changes of a gradient, but not always those of about 10%."]}, "run_times": {"this_property": ["r²SCAN+U single point with electric field gradients (30 atoms, 84 k-points, spin-polarised): 1.7 min on 16 vCPUs (Intel Xeon).", "r²SCAN+U single point (30 atoms, 84 k-points, spin-polarised): 2.0 min on 16 vCPUs (Intel Xeon).", "Together these used 59 vCPU-minutes."]}}